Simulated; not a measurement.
{"formula": "ScVTe2O8", "space_group": "P2_1/c", "property": "band gap", "method": {"name": "HSE06, without phonons or spin–orbit coupling, but for the values that name the coupling", "program": "dft", "known_error": "In our tests on 25 oxides of early transition metals to which it gave 2 to 4 eV, HSE06 missed the measured gap, mostly an edge of absorption, by 0.4 eV on average, and was usually too wide."}, "notes": ["The change that spin–orbit coupling makes to the gap is from HSE06 made self-consistent with it.", "Coordinates of k are in the reciprocal axes of the conventional cell."], "structure": {"cell": {"a": 7.786, "b": 5.072, "c": 17.851, "beta": 112.03}, "sites": [["Sc", "4e", 0.0205, 0.2278, 0.1745], ["V", "4e", 0.2891, 0.2091, 0.4273], ["Te", "4e", 0.2059, 0.6551, 0.0663], ["Te", "4e", 0.3505, 0.7389, 0.2798], ["O", "4e", 0.0309, 0.0986, 0.5708], ["O", "4e", 0.1043, 0.0877, 0.904], ["O", "4e", 0.1152, 0.5641, 0.2521], ["O", "4e", 0.2426, 0.5656, 0.8614], ["O", "4e", 0.2621, 0.0359, 0.2156], ["O", "4e", 0.3424, 0.0926, 0.5295], ["O", "4e", 0.3633, 0.5705, 0.1763], ["O", "4e", 0.46, 0.1262, 0.919]], "relaxed_in": "r²SCAN+rVV10", "starting_structure": "a calculated one from the Materials Project"}, "values": {"band_gap_eV": 3.99, "gap_type": "direct", "valence_top_at": "zone-boundary point k = (0.5, 0, 0)", "conduction_bottom_at": "zone-boundary point k = (0.5, 0, 0)", "least_direct_gap_eV": 3.99, "band_gap_with_spin_orbit_eV": 3.99, "least_direct_gap_with_spin_orbit_eV": 3.99}, "ground_state": {"method": "r²SCAN+rVV10", "program": "dft", "energy_above_hull_meV_per_atom": 0, "band_gap_eV": 3.01, "band_gap_with_spin_orbit_eV": 3.0, "magnetic_order": "none"}, "run_times": {"this_property": ["HSE06 single point with band energies, 2 runs (48 atoms, 8 k-points): 52 s (bands at 3 k-points) and 99 s (bands at 7 k-points) on 16 vCPUs (AMD EPYC).", "HSE06+SOC single point with band energies (48 atoms, 8 k-points, bands at 3 k-points): 4.4 min on 32 vCPUs (AMD EPYC).", "Together these used 3.0 vCPU-hours."]}}